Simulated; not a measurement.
{"formula": "Zr3Cu3Al2", "space_group": "P6_3/mcm", "property": "optical response and colour of a metal", "method": {"name": "r²SCAN", "program": "dft", "known_error": "In our tests on 21 metals, its reflectance near 633 nm missed the measured one by 4 percentage points in the median, but by 19 to 28 in copper, TiN and AuAl₂, and in an earlier test by 38 in VN."}, "notes": ["The spectrum is that of independent particles, without local fields or spin–orbit coupling. The free electrons' damping isn't calculated, but taken as 0.1 eV. The transitions between bands are smeared by 0.1 eV, and their lifetimes, which would smooth peaks and dips, are left out.", "A reflectance is a flat surface's at normal incidence, and the colour is that of its mirror reflection in daylight. They and ε are means over polarisations. The film is free-standing and has that mean ε, and the sunlight is AM1.5G. The sphere is far smaller than the wavelength, and a value for a range is a mean over photon energy.", "r²SCAN puts the filled d bands of Cu too high, so any transitions from them begin too low, in a true metal by some tenths of an eV.", "The lowest plasmon is taken as the first energy at which ε₁ rises through zero with an ε₂ under 2, or under 5 if that zero is sharp. The strongest peak of energy loss can lie far higher. Over 8 eV ε₁ often grazes zero, so the plasmon can be many eV wide, and another zero could have counted. Its energy hasn't been tested against measurement."], "structure": {"cell": {"a": 7.705, "c": 5.194}, "sites": [["Zr", "6g", 0.2541, 0, 0.25], ["Cu", "6g", 0.596, 0, 0.25], ["Al", "4d", "1/3", "2/3", 0]], "relaxed_in": "r²SCAN", "starting_structure": "a calculated one from the Alexandria database"}, "values": {"unscreened_plasma_energy_of_free_electrons_eV": 2.53, "least_unscreened_plasma_energy_over_polarisations_eV": 2.02, "polarisation_of_plasmon_and_onset": "along c", "lowest_plasmon_eV": 15.82, "interband_onset_eV": null, "reflectance_percent": {"450 nm": 57, "550 nm": 58, "633 nm": 60, "650 nm": 59}, "permittivity_at_633_nm": {"ε1": 0.71, "ε2": 31}, "interband_ε2": {"0.5 eV": 71, "0.75 eV": 42, "1 eV": 30, "1.25 eV": 27, "1.5 eV": 29, "2 eV": 30, "3 eV": 13, "5 eV": 10}, "colour_CIELAB": {"L*": 81, "a*": 1, "b*": 2, "C*": 2}, "sunlight_absorbed_by_an_opaque_piece_percent": 41, "daylight_through_a_10_nm_film_percent": 17, "width_of_hyperbolic_range_eV": 0.0, "absorption_of_a_small_sphere_in_water_um2_per_um3": {"400 to 700 nm": 14, "700 to 1350 nm": 3.8}, "mean_interband_ε2_from_800_to_2500_nm": 36}, "ground_state": {"method": "r²SCAN", "program": "dft", "energy_above_hull_meV_per_atom": 92, "magnetic_order": "none"}, "notes_on_the_results": {"notes": ["The free electrons' plasma energy is 2.53 eV (2.0 across c and 3.3 along c). The plasmon is given for light polarised along c, where the crystal conducts best. That polarisation's ε₁ first rises through zero at 2.59 eV, but with an ε₂ of 14 that is too damped to count as a plasmon. The lowest zero that is sharp, or has little loss, is the plasmon at 15.82 eV.", "For light polarised along c, the ε₂ of the transitions between bands is already over 1 at 0.3 eV, the lowest energy that is looked at, so no onset is given. A clear window, in which it stays under 1 just above the plasmon, is looked for only where the plasmon lies under 5 eV.", "At 633 nm, by axis, ε is 2.1 + 38i across c and −2.0 + 18i along c. Depending on the polarisation, it reflects 62% across c and 54% along c, a contrast of 8 points.", "The absorption of a small sphere of it in water has no strong, clear peak between 0.5 and 5 eV, but rises to 52 μm² per μm³ by 5 eV. The sphere's plasmon needs ε₁ near −3.5 and a small ε₂.", "From 0.3 eV, the lowest energy that is looked at, to 1.99 eV, ε₁ is negative for one polarisation and positive for another, and that is the widest of several such stretches. But to count as hyperbolic it has to be larger in size than ε₂ in both, and no such range is 0.05 eV wide. Within that stretch it comes nearest at 1.24 eV, where ε is 24 + 27i across c and −16 + 28i along c."]}, "run_times": {"this_property": ["r²SCAN single point with independent-particle optics (16 atoms, 324 k-points, 210 bands, k·p interpolation between the k-points): 1.9 min on 4 vCPUs (AMD EPYC)."]}}